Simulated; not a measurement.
{"formula": "Ag2Cr3TaS8", "space_group": "P2/m", "property": "magnetic ground state among collinear orders", "method": {"name": "r²SCAN", "program": "dft", "known_error": "On insulators without a U in our tests, it told rightly whether a magnet has a net moment or is an antiferromagnet in 124 of 135, missed measured ordered moments by 0.4 μB on average, and gave an order to 9 of 22 that really have none. Its competing phases and elements may have used any of our builds. Put on one zero, their energies agreed within 0.13 meV per atom in nine of ten, but about one magnetic run in fifty ended in another state."}, "notes": ["The moments are spins alone, and a site's is that within a sphere whose radius is about 0.4 of its atom's shortest bond.", "A label such as Cr1 counts that element's sites, in the structure's order.", "The values with spin–orbit coupling rest on a further run, with no atom moved and the spins started along c. All the others leave it out."], "caution": "Some of these results are doubtful; see the notes after them.", "structure": {"cell": {"a": 6.023, "b": 6.927, "c": 6.454, "beta": 90.78}, "sites": [["Ag", "2i", 0, 0.2242, 0], ["Cr", "1g", 0.5, 0, 0.5], ["Cr", "2k", 0, 0.2535, 0.5], ["Ta", "1h", 0.5, 0.5, 0.5], ["S", "2m", 0.1702, 0, 0.7003], ["S", "2n", 0.1708, 0.5, 0.7207], ["S", "4o", 0.3295, 0.2473, 0.2868]], "relaxed_in": "r²SCAN", "starting_structure": "a calculated one from the Materials Project"}, "values": {"magnetic_order": "antiferromagnetic", "kind_of_order_is_decided_in_this_method": true, "net_moment_μB_per_formula_unit": 0.0, "site_moments_μB": {"Cr1": [2.69, -2.69], "Cr2": [2.72, -2.72], "S1": [0.07, -0.07], "S3": [0.04, -0.04]}, "with_spin_orbit": {"sizes_of_spin_moments_μB": {"Cr": 2.71}}, "without_it_on_the_same_k_points": {"sizes_of_spin_moments_μB": {"Cr": 2.71}}, "list_of_orders": [{"order": "the ground state's order (spins opposed in none of the Cr1–Cr2 pairs at 3.48 Å, half of the Cr2–Cr2 pairs at 3.48 Å and all of the Cr1–Cr1 pairs at 6.43 Å)", "energy_meV_per_magnetic_atom": -8.5}, {"order": "spins opposed in none of the Cr1–Cr2 pairs at 3.48 Å, half of the Cr2–Cr2 pairs at 3.48 Å and none of the Cr1–Cr1 pairs at 6.43 Å", "energy_meV_per_magnetic_atom": -8.0}, {"order": "spins opposed in none of the Cr1–Cr2 pairs at 3.48 Å, none of the Cr2–Cr2 pairs at 3.48 Å and all of the Cr1–Cr1 pairs at 6.43 Å", "energy_meV_per_magnetic_atom": -1.8}, {"order": "parallel spins", "energy_meV_per_magnetic_atom": 0}, {"order": "spins opposed in all of the Cr1–Cr2 pairs at 3.48 Å, half of the Cr2–Cr2 pairs at 3.48 Å and none of the Cr1–Cr1 pairs at 6.43 Å", "energy_meV_per_magnetic_atom": 6.6}]}, "ground_state": {"method": "r²SCAN", "program": "dft", "energy_above_hull_meV_per_atom": 17}, "notes_on_the_results": {"notes": ["By their coarse meshes of k-points, the list's energies can be several meV off.", "The crystal lies 17 meV per atom above another structure of this formula, one from the Materials Project in space group Pmna.", "Spins are opposed in all of the Cr2–Cr2 pairs at 3.41 Å and in none of the Cr1–Cr2 pairs at 3.49 Å. The spins form (011) layers 1.2 to 2.3 Å apart, three up and three down.", "This is the lowest state found from 18 collinear starts. The list's distances and energies, per Cr, are from rougher runs with fewer k-points, on the structure relaxed from parallel spins. With the two compared states relaxed and with the full k-points, this state lies 10.9 meV per Cr below parallel spins. The list leaves out further states, from +2.7 up.", "Without a U, the gap in r²SCAN of a compound with moments on an open d shell can be several times too narrow."]}}